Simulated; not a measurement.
{"formula": "CsNaTcF6", "space_group": "P-31c", "property": "magnetic ordering temperature, exchange couplings and magnons", "method": {"name": "r²SCAN fit to collinear orders' energies, with a classical Monte Carlo", "program": "The DFT code and UppASD 6.0.2", "known_error": "On insulators in our tests, it came within a quarter of the measured ordering temperature for 8 of 17, and was mostly too high."}, "notes": ["These values belong to the calculated collinear order, which may well not be the real one, and another order would have others.", "The couplings are from the energies of collinear orders, with the relaxed crystal held. 10 runs were made, in cells of up to 36 atoms. The k-meshes have 15 to 32 points.", "The remaining notes are on the crystal's structure and ground state.", "r²SCAN can choose the wrong magnetic order, or give one to a crystal that really has none."], "caution": "Some of these results are doubtful; see the notes after them.", "structure": {"cell": {"a": 5.75, "c": 12.678}, "sites": [["Cs", "2b", 0, 0, 0], ["Na", "2c", "1/3", "2/3", 0.25], ["Tc", "2d", "2/3", "1/3", 0.25], ["F", "12i", 0.0467, 0.397, 0.6629]], "relaxed_in": "r²SCAN", "starting_structure": "a calculated one from the Alexandria database"}, "values": {"curie_temperature_K": null}, "ground_state": {"method": "r²SCAN", "program": "dft", "energy_above_hull_meV_per_atom": 27, "magnetic_order": "ferromagnetic", "kind_of_order_is_decided_in_this_method": false}, "notes_on_the_results": {"notes": ["They are fitted to E = −Σ J e·e over pairs of unit vectors, so a positive J favours parallel spins. There are 3 couplings, out to 9.2 Å, which take in those of longer bonds. The fit misses the energies by 0.00 meV per spin, where those energies span 0.05 meV per spin. The spins are Tc 3.0 μB, by the orders' net moments. One of the orders lies 0.05 meV per spin below the calculated order.", "No coupling reaches 0.01 meV, so its spins are as good as free, and there are no values.", "The remaining notes are on the crystal's structure and ground state.", "The magnetic order is undecided, since the lowest states are too close to rank with confidence.", "Without a U, the gap in r²SCAN of a compound with moments on an open d shell can be several times too narrow."]}, "run_times": {"this_property": ["r²SCAN single point, 3 runs (spin-polarised): from 28 s (18 atoms, 32 k-points) to 45 s (36 atoms, 16 k-points) on 4 vCPUs (Intel Xeon), summing to 1.8 min.", "r²SCAN single point, 7 runs (36 atoms, spin-polarised): from 10 s (15 k-points) to 29 s (16 k-points) on 16 vCPUs, summing to 2.0 min.", "Together these used 39 vCPU-minutes."]}}